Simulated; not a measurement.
{"formula": "Mg2InOsO6", "space_group": "R3", "property": "relaxed structure and formation energy", "method": {"name": "r²SCAN", "program": "dft", "known_error": "On oxides and halides in our tests, it missed measured formation enthalpies by 0.07 eV per atom and volumes by 1% on average. Its competing phases and elements may have used any of our builds. Put on one zero, their energies agreed within 0.13 meV per atom in nine of ten, but about one magnetic run in fifty ended in another state."}, "notes": ["A learned potential took the relaxation's first steps, and DFT finished it. No distortion of lower symmetry was looked for, except any that an order of spins or orbitals brings, so the crystal may be unstable against one.", "The values with spin–orbit coupling rest on a further run, with no atom moved and the spins started along c. All the others leave it out.", "The hull is built from a list of measured and predicted phases of these elements, in the same method. Most of those were relaxed by a learned potential and then loosely by DFT, which in a few left the potential's cell as it was.", "In our tests the cohesive energies of 22 transition metals missed by 0.4 eV per atom on average, and a compound carries its elements' errors in proportion.", "A label such as Mg1 counts that element's sites, in the structure's order.", "Our list of phases has no other structure of this formula, so none was compared.", "Its gap is called direct or indirect in the zone of the magnetic cell, which is twice as large as the crystal's primitive cell and folds its bands.", "With spin–orbit coupling a gap in r²SCAN is usually too narrow, so it needn't be nearer the real one than the gap without.", "The magnetic orders were compared without spin–orbit coupling, which is strong on Os, and can change which is lowest.", "r²SCAN can choose the wrong magnetic order, or give one to a crystal that really has none."], "caution": "Some of these results are doubtful; see the notes after them.", "structure": {"cell": {"a": 5.219, "c": 14.04}, "sites": [["Mg", "3a", 0, 0, 0], ["Mg", "3a", 0, 0, 0.4934], ["In", "3a", 0, 0, 0.2091], ["Os", "3a", 0, 0, 0.6979], ["O", "9b", 0.0103, 0.7147, 0.6061], ["O", "9b", 0.0265, 0.339, 0.7664]], "relaxed_in": "r²SCAN", "before_relaxation": {"source": "a calculated one from the Alexandria database", "space_group": "R3", "cell": {"a": 5.283, "c": 14.226}, "sites": [["Mg", "3a", 0, 0, 0], ["Mg", "3a", 0, 0, 0.4935], ["In", "3a", 0, 0, 0.2097], ["Os", "3a", 0, 0, 0.6979], ["O", "9b", 0.0114, 0.7155, 0.6059], ["O", "9b", 0.0262, 0.3383, 0.7663]]}}, "values": {"formation_energy_eV_per_atom": -2.032, "energy_above_hull_meV_per_atom": 33, "cohesive_energy_eV_per_atom": 5.13, "band_gap_eV": 1.31, "gap_is_direct": false, "least_direct_gap_eV": 1.38, "density_g_per_cm3": 6.76, "volume_Å3_per_atom": 11.04, "magnetic_order": "antiferromagnetic", "kind_of_order_is_decided_in_this_method": true, "net_moment_μB_per_formula_unit": 0.0, "formation_energy_with_spin_orbit_eV_per_atom": -2.033, "band_gap_with_spin_orbit_eV": 1.15, "dimensions_of_bonding": 3, "is_polar": true, "nearest_neighbours_Å": {"Os–O": 1.96, "Mg–O": 2.01, "In–O": 2.1}, "neighbours": {"Mg1": "6 O (3 at 2.01 and 3 at 2.17 Å) [MgO₆ octahedron, angles 80 to 103°]", "Mg2": "6 O (3 at 2.05 and 3 at 2.19 Å) [MgO₆ octahedron, angles 74 to 104°]", "In": "6 O (3 at 2.10 and 3 at 2.26 Å) [InO₆ octahedron, angles 79 to 103°]", "Os": "6 O (3 at 1.96 and 3 at 1.99 Å) [OsO₆ octahedron, angles 83 to 98°]", "O1": "1 Os at 1.99 Å, 2 Mg at 2.01 and 2.19 Å and 1 In at 2.10 Å", "O2": "1 Os at 1.96 Å, 2 Mg at 2.05 and 2.17 Å and 1 In at 2.26 Å"}, "shortest_distances_of_other_pairs_Å": {"Mg–Os": 2.87, "Mg–In": 2.94, "In–Os": 3.72, "Mg–Mg": 3.76}, "lowest_mixture_of_other_formulas": [{"formula": "MgOs2O6", "space_group": "P4_2/mnm", "share_of_atoms": 0.45, "formation_energy_eV_per_atom": -1.58, "structure_is_by_analogy": true}, {"formula": "MgO", "space_group": "Fm-3m", "share_of_atoms": 0.3, "formation_energy_eV_per_atom": -2.973, "structure_is_from": "the Materials Project"}, {"formula": "In2O3", "space_group": "Ia-3", "share_of_atoms": 0.25, "formation_energy_eV_per_atom": -1.851, "structure_is_from": "the Materials Project"}], "energy_above_that_mixture_meV_per_atom": 33}, "notes_on_the_results": {"notes": ["Through its 6 O, Mg1 shares a face with 1 In, edges with 3 Os, and corners with 6 Mg (Mg–O–Mg 126 to 134°) and 3 In. Through its 6 O, Mg2 shares a face with 1 Os, edges with 3 In, and corners with 6 Mg (Mg–O–Mg 126 to 134°) and 3 Os. Through its 6 O, In shares a face with 1 Mg, edges with 3 Mg, and corners with 3 Mg and 6 Os. Through its 6 O, Os shares a face with 1 Mg, edges with 3 Mg, and corners with 3 Mg and 6 In.", "The formation energy is relative to hcp Mg, tetragonal In, hcp Os and O₂ molecules.", "Without a U, the gap in r²SCAN of a compound with moments on an open d shell can be several times too narrow."]}, "run_times": {"relaxation_and_ground_state": ["The learned potential PET-MAD, first guess at the structure, which DFT may not use (10 atoms): 16 s on 4 vCPUs (AMD EPYC).", "r²SCAN single point, 7 runs: from 9 s (10 atoms, 4×4×4 k-mesh, light settings) to 45 s (10 atoms, 7×7×7 k-mesh, spin-polarised) on 4 vCPUs (Intel Xeon), summing to 2.5 min.", "r²SCAN single point (20 atoms, 168 k-points, spin-polarised): 36 s on 16 vCPUs (Intel Xeon).", "r²SCAN relaxation, 2 runs (spin-polarised): 17 s (10 atoms, 98 k-points, 6 steps) and 24 s (20 atoms, 48 k-points, 5 steps) on 16 vCPUs (Intel Xeon).", "r²SCAN single point with band energies, 3 runs (20 atoms, spin-polarised): from 21 s (32 k-points, bands at 14 k-points) to 81 s (168 k-points, bands at 156 k-points) on 16 vCPUs (Intel Xeon), summing to 2.4 min.", "r²SCAN+SOC single point with band energies, 2 runs (20 atoms, 32 k-points): 26 s (bands at 14 k-points) and 41 s (with a search for the band edges over many further k-points) on 16 vCPUs (Intel Xeon).", "Together these used 88 vCPU-minutes."]}}